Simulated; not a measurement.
{"title": "AlCH₃(g) → AlCH₃*, on AlN(11-20)", "sort": "adsorption of a growth species", "process": "epitaxy on AlN from the vapour, or its doping, pretreatment or contamination", "equation": "AlCH₃(g) → AlCH₃*", "surface": "AlN(11-20): the unreconstructed a-plane. It is clean. In the equation, * marks a group on the surface.", "molecules": ["monomethylaluminium"], "series": [{"series": "adsorption of a growth species, as the reaction changes (crystal: AlN; face: (11-20); cover: none)", "what_changes": "the reaction", "here": "AlCH₃(g) → AlCH₃*"}, {"series": "adsorption of a growth species, as the crystal changes (reaction: AlCH₃(g) → AlCH₃*; face: (11-20); cover: none)", "what_changes": "the crystal", "here": "AlN"}, {"series": "adsorption of a growth species, as the face changes (reaction: AlCH₃(g) → AlCH₃*; crystal: AlN; cover: none)", "what_changes": "the face", "here": "(11-20)"}], "method": {"slab": "The slab has 5 atomic layers, and was built at the bulk's r²SCAN+rVV10 lattice constants. Its lowest layer is held, as is the underside's ending of H. The top's reconstruction and cover were chosen, and weren't tested against others. For this record DFT relaxed all but the 32 held atoms of the slab's 96 (Al₄₀N₄₀H₁₆), in a periodic cell of 10.75 by 9.95 Å at 90° (1.07 nm²) that is 25 Å high. Any DFT that went into making the slab beforehand, as for its lattice constants, was done in our DFT code, another plane-wave PAW code.", "dft": "Plane-wave PAW DFT in VASP 6.6.1, with a cutoff of 500 eV, a 2×2 mesh of k-points shifted from Γ by 0.5 and 0.5 of a step, Gaussian smearing of 0.02 eV and a dipole correction. Each gas is one molecule in a box, at the same cutoff. The PAW datasets are VASP's Al, C_GW_new, H_GW and N_GW_new, whose projectors are applied in real space on slabs. Structures were converged on r²SCAN+rVV10's own forces, to 0.03 eV/Å unless a doubt says otherwise, by our optimiser, in which a learned potential only chooses the next point. Each energy is then a single point from a fresh start, with its total moment held at a whole number. Where a closed shell on a slab had orbitals that polarise easily, or a narrow gap, a start with opposed moments was tried too, and a triplet if that won, if the gap was narrow or, in r²SCAN+rVV10, if one atom had filled and empty levels close together. A molecule with a small gap was tried at other total moments. Other methods began from r²SCAN+rVV10's moments, and on a slab kept an open shell's total. The lowest state is given, and that search can miss a lower one. The values in HSE06-D3(BJ), rev-vdW-DF2 and RPBE are such single points on r²SCAN+rVV10's structures, and not those methods' own minima or saddles. RPBE has no dispersion term, so can put a state that dispersion binds, as it does a large adsorbed molecule, far too high. The values on a finer k-mesh are single points on the same structures. Short launches in RPBE start each run, seed its spins, and print the charges of r²SCAN+rVV10's orbitals, which they then hold still. Their energies and forces, of which VASP can warn, aren't used.", "search": "Where a state's sites or forms were searched, that was done with the potential PET-MAD (PET-MAD-S 1.6, learned from r²SCAN without spin), with D3(BJ) added. DFT relaxed the lowest few, and its lowest is given, passing over any that were seen to have split or swapped atoms. A lower form may exist."}, "known_errors": ["This sort of step hasn't been checked against measurements. Where 17 of our saddles' energies from the gas were set against experiments, mostly for small molecules on silicon and metals, r²SCAN+rVV10 was off by 0.38 eV on average (70% of their mean size), and too low in 16. On the same structures the error was 0.30 eV (55%) in rev-vdW-DF2, 0.28 eV (51%) in RPBE. These checks, and any counts of repeated searches, are from calculations in our DFT code, another code. On our DFT code's structures for 81 cases, VASP's barriers and energies differed from that code's by a mean 0.016 eV in r²SCAN+rVV10 (1.4% of their mean size), by 0.009 eV or less in HSE06-D3(BJ) and RPBE (under 1%), and by 0.031 eV in rev-vdW-DF2 (3%). In the 38 quickest of 64 cases that were repeated whole, r²SCAN+rVV10's values differed by a median 0.013 eV (1%). But three of those searches ended with another path or site, and had values up to fourfold, or 1.5 eV, apart.", "In our DFT code, a finer k-mesh moved barriers and reaction energies by under 0.01 eV on average (under 1%), and by 0.17 eV at most.", "Energies are electronic ones, extrapolated to no smearing, with no zero-point, thermal or entropy terms and no spin–orbit coupling. They hold for this slab and coverage, and the slab's size wasn't varied for this case."], "values": [{"quantity": "adsorption energy", "definition": "The energy with the molecule in the lowest place that was found, less that of the surface and the molecule apart, so it's negative where it binds. No path from the gas was calculated.", "eV": {"r²SCAN+rVV10": -3.14, "HSE06-D3(BJ)": -3.19, "rev-vdW-DF2": -2.82, "RPBE": -2.02, "r²SCAN+rVV10 on a finer k-mesh": -3.14}, "agreement": "The slab's 3 methods with dispersion agree on the sign, and span 0.37 eV, or 12% of r²SCAN+rVV10's value. RPBE, without dispersion, has the same sign as r²SCAN+rVV10."}], "notes": ["HSE06-D3(BJ)'s exact exchange is on VASP's coarser grid (PRECFOCK = Fast). "], "states": {"about": "All of these are r²SCAN+rVV10's, unless a key names another method. An atom's number is its place in the cell, and a bonded neighbour is any atom within about 1.3 times the sum of the covalent radii, which at a saddle can be a mere contact. A slab's gap and edges are those of the whole thin slab at its k-points, surface states and underside included, so they aren't the material's own. Those points omit Γ, so they can overstate even the slab's gap, and serve only to compare states. Where a molecule has no bound empty level, its LUMO is a state of its box. The dipole is the whole cell's, and is positive where its positive end is on top. Bader's charges are from VASP's smooth valence density, in basins that critic2 found, and in tests lay up to 0.23 e from those of our DFT code (about 6% of Si's, and 10% of H's). ", "each": [{"state": "the surface", "formula": "Al₄₀N₄₀H₁₆", "forms_relaxed_by_dft": 1, "gap_eV": {"r²SCAN+rVV10": 4.02, "HSE06-D3(BJ)": 4.74}, "band_edges_from_the_vacuum_eV": {"r²SCAN+rVV10": {"highest_filled": -6.05, "lowest_empty": -2.03}, "HSE06-D3(BJ)": {"highest_filled": -6.54, "lowest_empty": -1.8}}, "dipole_e_Å": 0.79}, {"state": "AlCH₃ in the gas", "formula": "AlCH₃", "bonded_neighbours_Å": {"Al1": "C2 1.98", "C2": "H3 1.10, H5 1.10, H4 1.10, Al1 1.98"}, "bader_charges_e": {"Al1": 0.78, "C2": -0.66}, "homo_lumo_gap_eV": {"r²SCAN+rVV10": 2.9, "HSE06-D3(BJ)": 3.47}}, {"state": "AlCH₃ on the surface", "formula": "Al₄₁CH₁₉N₄₀", "forms_relaxed_by_dft": 7, "bonded_neighbours_Å": {"Al97": "N8 1.90, C98 2.12, Al10 2.65", "C98": "H101 1.10, H100 1.10, H99 1.11, Al97 2.12, Al6 2.13"}, "bader_charges_e": {"Al97": 0.92, "C98": -1.0}, "gap_eV": {"r²SCAN+rVV10": 2.73, "HSE06-D3(BJ)": 3.33}, "band_edges_from_the_vacuum_eV": {"r²SCAN+rVV10": {"highest_filled": -4.94, "lowest_empty": -2.21}, "HSE06-D3(BJ)": {"highest_filled": -5.28, "lowest_empty": -1.94}}, "dipole_e_Å": 0.96, "positions_Å": "Al6 9.95 2.45 13.47; N8 9.81 4.34 13.50; Al10 6.21 5.07 13.54; Al97 8.37 4.09 14.72; C98 8.95 2.15 15.33; H99 9.25 1.13 15.02; H100 9.58 2.36 16.22; H101 7.92 1.97 15.65"}]}, "run_times": ["relaxations with the learned potential PET-MAD and D3(BJ) (101 atoms): 290 s on 8 vCPUs (AMD EPYC).", "r²SCAN+rVV10 relaxation in VASP, with the learned potential PET-MAD choosing the steps, 8 runs (96 to 101 atoms): 347 to 1,641 s each on 32 vCPUs (AMD EPYC, Intel Xeon).", "r²SCAN+rVV10 single point in VASP, after a rough start in RPBE, 10 runs (96 to 101 atoms): 204 to 436 s each on 32 vCPUs (AMD EPYC).", "rev-vdW-DF2 single point in VASP, after a rough start in RPBE, 2 runs (96 to 101 atoms): 211 to 219 s each on 16 vCPUs (AMD EPYC, Intel Xeon).", "RPBE single point in VASP, after a rough start in RPBE, 2 runs (96 to 101 atoms): 162 to 181 s each on 16 vCPUs (AMD EPYC, Intel Xeon).", "HSE06-D3(BJ) single point in VASP, after a rough start in RPBE, 2 runs (96 to 101 atoms): 1,059 to 1,509 s each on 32 vCPUs (AMD EPYC).", "r²SCAN+rVV10 relaxation of a molecule in VASP, with the learned potential PET-MAD choosing the steps (5 atoms): 124 s on 8 vCPUs (AMD EPYC).", "r²SCAN+rVV10 single point of a molecule in VASP, after a rough start in RPBE, 2 runs (5 atoms): 88 to 169 s each on 8 vCPUs (AMD EPYC).", "rev-vdW-DF2 single point of a molecule in VASP, after a rough start in RPBE (5 atoms): 122 s on 8 vCPUs (Intel Xeon).", "RPBE single point of a molecule in VASP, after a rough start in RPBE (5 atoms): 47 s on 8 vCPUs (Intel Xeon).", "HSE06-D3(BJ) single point of a molecule in VASP, after a rough start in RPBE (5 atoms): 81 s on 8 vCPUs (AMD EPYC)."]}